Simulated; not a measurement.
{"formula": "AgInTiTe3", "space_group": "P2_1/m", "property": "electric field gradients and quadrupole couplings", "method": {"name": "r²SCAN+rVV10", "program": "dft", "known_error": "In our tests on 74 crystals, 83 quadrupole couplings of various elements lay typically 10% from the measured ones, and within 25% four times in five, though small ones can be far off."}, "notes": ["The gradients are for atoms at rest. Vzz is the tensor's principal value of largest size. A coupling is the size of eQVzz/h, for the isotope's tabulated quadrupole moment Q (Stone, IAEA, INDC(NDS)-0833, 2021). A site's number counts its element's sites in the structure's order.", "Spin–orbit coupling is left out, which can move the gradients at and beside In and Te. In our tests it moved some heavy elements' by next to nothing, and Bi's in Bi₂Se₃ by over half.", "The remaining notes are on the crystal's structure and ground state.", "r²SCAN+rVV10 puts Cu's and Ag's filled d levels too high, so such a compound's gap is typically 0.6 to 1.1 eV too narrow, and can close."], "caution": "Some of these results are doubtful; see the notes after them.", "values": {"sites": {"Ag": {"Vzz_1e21_V_per_m2": -0.91, "asymmetry": 0.15}, "In": {"Vzz_1e21_V_per_m2": 3.43, "asymmetry": 0.59, "Vzz_axis": "at 89° to its shortest bond (to Te)", "isotope": "115In", "quadrupole_coupling_size_MHz": 63.9, "highest_NQR_line_MHz": 10.4}, "Ti": {"Vzz_1e21_V_per_m2": -1.98, "asymmetry": 0.07, "isotope": "49Ti", "quadrupole_coupling_size_MHz": 11.8, "highest_NQR_line_MHz": 2.53}, "Te1": {"Vzz_1e21_V_per_m2": 13.3, "asymmetry": 0.2}, "Te2": {"Vzz_1e21_V_per_m2": -5.58, "asymmetry": 0.8}, "Te3": {"Vzz_1e21_V_per_m2": 15.9, "asymmetry": 0.34}}}, "structure": {"cell": {"a": 8.389, "b": 4.023, "c": 10.199, "beta": 108.9}, "sites": [["Ag", "2e", 0.0719, 0.25, 0.1007], ["In", "2e", 0.2557, 0.25, 0.776], ["Ti", "2e", 0.7022, 0.25, 0.6718], ["Te", "2e", 0.0851, 0.25, 0.3705], ["Te", "2e", 0.55, 0.25, 0.3764], ["Te", "2e", 0.7138, 0.25, 0.9428]], "relaxed_in": "r²SCAN+rVV10", "starting_structure": "a calculated one from the Alexandria database"}, "ground_state": {"method": "r²SCAN+rVV10", "program": "dft", "energy_above_hull_meV_per_atom": 88, "magnetic_order": "none"}, "notes_on_the_results": {"notes": ["By Löwdin's projections, In's p orbital along the axis of Vzz holds 0.37 electrons, and the two across it 0.42 each on average. These counts move charge from anions to cations, so they compare only between sites with like neighbours, and to about 0.03 electron. In our tests an imbalance of under 0.2 electron followed the gradient poorly.", "At Ag, Ti, Te1, Te2 and Te3, a coarser mesh of k-points may change the gradient by up to a quarter, or by 0.04 × 10²¹ V/m² where it is small.", "Where the asymmetry is near 1, Vzz's sign and axis say little."]}, "run_times": {"this_property": ["r²SCAN+rVV10 single point with electric field gradients, 2 runs (12 atoms): 22 s (270 k-points) and 38 s (600 k-points) on 16 vCPUs (AMD EPYC).", "r²SCAN+rVV10 single point (12 atoms, 270 k-points): 34 s on 16 vCPUs (Intel Xeon).", "Together these used 25 vCPU-minutes."]}}